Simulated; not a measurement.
{"material": "amorphous Ta₅₄Nb₂₁Zr₁₅Hf₁₀ oxide", "nominal_atomic_percent": {"Hf": 2.96, "Nb": 6.22, "O": 70.37, "Ta": 16.0, "Zr": 4.44}, "how_its_cells_were_made": "The learned potential PET-MAD-S 1.6 cooled 6 melts of about 99 atoms (starting temperature 3800 to 4400 K) at 84 to 96 K/ps, with its pressure corrected to DFT's, to 45% of their starting temperature, and then to 300 K in a few ps. VASP, in r²SCAN+rVV10 without spin, then relaxed each glass's atoms and volume at 0 K. Springs kept the hot anions from pairing. So fast a quench leaves more disorder than a real glass has, and the composition may really crystallise or unmix.", "cell": "Number 3 of 6. One cell's values scatter about the glass's.", "atoms_in_the_cell": {"Hf": 3, "Nb": 6, "O": 69, "Ta": 16, "Zr": 4}, "structure": {"method": "A learned potential's quench, last relaxed in r²SCAN+rVV10 by our DFT code.", "cubic_cell_side_angstrom": 10.96, "positions_angstrom": {"Hf": [[4.11, 0.25, 6.04], [8.1, 1.48, 0.34], [2.25, 10.51, 1.15]], "Nb": [[9.71, 6.09, 1.17], [3.36, 3.68, 5.82], [4.01, 8.21, 3.52], [8.0, 7.34, 7.19], [0.48, 2.84, 0.39], [5.67, 0.5, 2.8]], "O": [[1.36, 3.27, 2.11], [1.83, 1.46, 0.27], [8.58, 7.4, 0.2], [3.47, 6.58, 2.65], [6.6, 1.18, 9.93], [3.47, 9.48, 5.0], [8.23, 2.43, 5.66], [7.16, 4.28, 3.96], [9.8, 4.75, 4.32], [10.13, 1.7, 0.77], [5.87, 5.87, 2.7], [0.88, 5.81, 8.84], [9.56, 7.65, 5.43], [8.25, 10.31, 4.73], [0.08, 7.24, 0.27], [0.44, 0.63, 8.87], [8.39, 9.3, 7.68], [6.91, 6.93, 8.6], [1.44, 5.48, 3.56], [0.05, 9.72, 6.84], [1.97, 8.08, 8.33], [5.61, 7.32, 0.34], [1.35, 3.44, 5.47], [1.03, 3.28, 9.53], [4.85, 4.75, 5.25], [7.44, 5.87, 6.11], [2.02, 5.33, 0.63], [8.6, 9.02, 1.98], [10.17, 3.59, 7.38], [2.16, 0.83, 5.16], [4.41, 2.19, 6.15], [7.09, 0.28, 1.66], [5.77, 4.84, 9.81], [7.92, 5.47, 1.53], [4.86, 7.27, 4.89], [10.5, 8.86, 9.32], [10.11, 6.93, 2.86], [4.13, 2.49, 9.42], [0.39, 5.71, 6.34], [1.5, 0.56, 2.83], [6.72, 8.56, 6.13], [3.1, 3.38, 3.78], [8.7, 0.68, 7.44], [1.16, 7.85, 5.16], [8.22, 2.76, 2.32], [7.5, 7.41, 3.78], [3.25, 10.78, 10.28], [5.7, 2.34, 2.93], [0.3, 9.9, 0.92], [4.83, 8.47, 8.84], [10.5, 2.11, 3.97], [8.95, 10.59, 10.36], [2.49, 8.49, 10.77], [8.83, 2.48, 9.52], [4.06, 0.19, 1.99], [10.35, 4.49, 0.6], [10.63, 9.6, 3.7], [5.71, 0.04, 4.67], [2.79, 4.99, 7.04], [2.38, 9.07, 2.73], [3.03, 10.75, 7.77], [3.48, 6.23, 9.57], [5.73, 10.95, 7.25], [6.78, 3.16, 0.39], [4.49, 4.17, 1.58], [9.59, 6.87, 7.94], [2.22, 2.64, 7.5], [6.8, 3.21, 7.87], [5.47, 8.86, 2.61]], "Ta": [[1.41, 2.2, 3.88], [2.87, 4.81, 2.28], [5.91, 2.87, 9.54], [8.6, 2.6, 7.68], [6.42, 4.0, 2.12], [7.24, 10.3, 6.41], [8.99, 8.8, 3.92], [6.22, 5.92, 4.66], [9.79, 9.1, 0.2], [8.87, 3.16, 4.09], [5.34, 6.62, 9.65], [10.09, 10.44, 8.31], [1.05, 4.18, 7.62], [3.24, 9.3, 9.05], [0.11, 6.26, 4.51], [1.79, 6.7, 10.26]], "Zr": [[1.48, 9.92, 4.39], [2.37, 1.48, 9.17], [0.35, 7.64, 7.21], [7.01, 7.47, 1.77]]}}, "density": {"method": "The volume that VASP's r²SCAN+rVV10 gave after the learned potential's quench.", "known_error": "It was 4% from the measured density (root mean square) in 45 oxide glasses and dense films.", "g_per_cm3": 6.88}, "thermal_conductivity": {"method": "Calculated by the harmonic theory of Allen and Feldman, in r²SCAN+rVV10 without spin, by our plane-wave PAW DFT code. That relaxed the cell's atoms again at its volume, to 0.003 eV/Å, and found its force constants by perturbation theory, at 500 eV and Γ. They were interpolated to 4×4×4 wavevectors, with the long-ranged forces of the Born charges. A mode's diffusivity sums its couplings to the others by the heat flux, and we gave that sum's delta function a Gaussian's standard deviation of 1.1 meV, which is four spacings of the lower half of the modes. The modes have Bose–Einstein statistics, and the structure is frozen at every temperature. Anharmonicity, the long free paths of sound waves, any electrons' heat and a film's interfaces are left out.", "known_error": "It usually reads low, and it failed its check on films. For about 55 bulk oxide glasses at room temperature, it gave a median 0.8 of the measured value, and 0.65 to 1.1 for eight in ten. About a quarter of those were measured as diffusivities, which we multiplied by our own heat capacities. For 19 oxide and nitride films the median was 0.8 too, but that range was 0.5 to 1.6, and it predicted the changes between one laboratory's films no better than assuming none. In–Zn and In–Ga–Zn oxides read 0.45 to 0.75, and no oxide of Hf or Zr could be checked. Other temperatures are nearly unchecked, and the cold values can be much lower still, as Si₃N₄'s was at 100 K.", "at_300_k_w_per_m_k": 0.753, "along_x_y_and_z_at_300_k_w_per_m_k": [0.817, 0.757, 0.685], "by_temperature_w_per_m_k": {"100 K": 0.388, "150 K": 0.525, "200 K": 0.624, "250 K": 0.698, "300 K": 0.753, "400 K": 0.826, "500 K": 0.869, "600 K": 0.895}}, "dielectric_response": {"method": "Perturbation theory in r²SCAN+rVV10 by our DFT code, on a shifted 2×2×2 mesh, with the ions' part from the harmonic modes at Γ. One soft mode can dominate that part in a cell.", "known_error": "These weren't themselves checked against measurements. In 356 oxide cells both constants were a median 2% above those of a method in VASP, whose static constant erred by about 25% against measured oxides. That one was 1.6 to 1.8 times too high for five of nine films with much La or Zr, and only 0.4 to 0.6 of the four highest measured constants, those of Nb₂O₅, SrTa₂O₆, LaLuO₃ and a bismuth borate.", "electronic_dielectric_constant": 4.47, "static_dielectric_constant": 21.2, "mean_born_charges_e": {"Hf": 5.94, "Nb": 5.83, "O": -2.51, "Ta": 6.18, "Zr": 5.4}}, "run_times": ["r²SCAN+rVV10 relaxation, perturbation theory with a field and Allen–Feldman sums in our DFT code (98 atoms): 558 s on 16 vCPUs (AMD EPYC)."]}